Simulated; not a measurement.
{"formula": "K7CaY2B15O30", "space_group": "R32", "property": "refractive index and optical absorption", "method": {"name": "r²SCAN by independent particles, moved to HSE06's gap, without excitons, local fields, phonons or spin–orbit coupling", "program": "dft", "known_error": "In our tests on 54 crystals with direct gaps over 1.2 eV, it missed the refractive index measured below the gap by 3% on average, while Abbe numbers were about a quarter too high, and absorption near the edge was often only half the measured."}, "notes": ["The onsets share the error of HSE06's gap. In our tests on 19 crystals other than halides to which it gave over 6 eV, HSE06 missed the measured gap, mostly an edge of absorption, by 0.65 eV on average, and was usually too narrow.", "The remaining notes are on the crystal's structure and ground state.", "The gap in r²SCAN is typically 20 to 30% too narrow, by our tests."], "values": {"refractive_index_at_long_wavelengths": 1.53, "electronic_permittivity": 2.35, "refractive_index_at_589_nm": 1.54, "refractive_index_at_589_nm_by_polarisation": {"across c": 1.54, "along c": 1.55}, "birefringence_at_long_wavelengths": 0.004, "birefringence_at_589_nm": 0.004, "abbe_number": 70, "onset_of_direct_absorption_at_1_per_μm_eV": 6.88, "onset_above_band_gap_eV": 0.73, "onset_of_direct_absorption_at_10_per_μm_eV": 8.0, "direct_absorption_at_589_nm_per_μm": 0, "efficiency_of_an_ideal_solar_cell_0.5_μm_thick_by_direct_absorption_percent": 0.0}, "structure": {"cell": {"a": 13.296, "c": 14.939}, "sites": [["K", "3a", 0, 0, 0], ["K", "9d", 0.4924, 0, 0], ["K", "9e", 0.4657, 0, 0.5], ["Ca", "3b", 0, 0, 0.5], ["Y", "6c", 0, 0, 0.2785], ["B", "9d", 0.7505, 0, 0], ["B", "18f", 0.0804, 0.5578, 0.2748], ["B", "18f", 0.0963, 0.8687, 0.1382], ["O", "18f", 0.0041, 0.8178, 0.0797], ["O", "18f", 0.0096, 0.4899, 0.204], ["O", "18f", 0.0321, 0.5951, 0.3394], ["O", "18f", 0.0589, 0.1425, 0.6129], ["O", "18f", 0.0578, 0.1628, 0.2027]], "relaxed_in": "r²SCAN", "starting_structure": "a measured one from the Crystallography Open Database"}, "ground_state": {"method": "r²SCAN", "program": "dft", "energy_above_hull_meV_per_atom": 2, "magnetic_order": "none"}, "notes_on_the_results": {"notes": ["Every transition is moved up by 1.12 eV, which makes the least direct gap 6.17 eV, as in HSE06. That is also its band gap, to within 0.02 eV.", "The transition across r²SCAN's least direct gap, at Γ, is weak: its Kane energy 2|p|²/m is 0.05 eV, as a mean over polarisations (0.00 across c and 0.15 along c). The first transition at that point whose mean Kane energy is 1 eV or more lies 2.05 eV higher.", "Direct absorption that is under 1 per μm, but can still matter in a thick piece, begins at the least direct gap of 6.17 eV.", "The polarisations' onsets lie close together: their spread, from where one reaches 1 per μm to where all do, is 0.07 eV.", "Up to 13 eV, the mean ε₂, smoothed by 0.1 eV, has peaks of 1.7 at 8.8 eV, 2.1 at 10.8 eV and 2.2 at 12.0 eV."]}, "run_times": {"this_property": ["HSE06 single point (55 atoms, 2×2×2 k-mesh): 25 s on 16 vCPUs (AMD EPYC).", "r²SCAN single point with independent-particle optics (55 atoms, 3×3×3 k-mesh, 338 bands, k·p interpolation between the k-points): 58 s on 16 vCPUs (AMD EPYC).", "r²SCAN single point with independent-particle optics (55 atoms, 3×3×3 k-mesh, 1 k-point for the optics, 118 empty bands): 40 s on 16 vCPUs (AMD EPYC).", "Together these used 33 vCPU-minutes."]}}